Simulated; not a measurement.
{"formula": "SrPa2Se5", "space_group": "I4/mcm", "property": "orbital make-up of the electronic states", "method": {"name": "r²SCAN+rVV10, with Löwdin's projections of the states", "program": "our DFT code", "known_error": "In our tests on 61 crystals, our DFT code and VASP agreed within 0.05 eV on a centre and 1 point on a share nine times in ten, but another choice of orbitals often changes a share by 10 to 60% of itself, and typically moves a centre by 0.1 eV, or by 0.3 for an early metal's d and 0.7 for a metal's p."}, "notes": ["Our DFT code projects the states on free atoms' orbitals, made orthogonal by Löwdin's method, and our own script averages over energy, so counts and shares are approximate.", "A shell's centre is the mean energy of the middle 80% of its filled states, over all its element's atoms, and its marks are the means around their 10% and 90% points. Its count includes its share of the bonds, so a formally empty shell has one too.", "Energies are from the Fermi level, and states are counted down to −12 eV, or −17 for Pa 6d and Se 4p. A shell may have gaps between its marks, so its centre is a mean and needn't be a level. Weight in a distant band can pull a mark far out, and the centre too.", "In reality the 5f states of Pa are much changed by spin–orbit coupling and by correlation, which are left out, so their figures are only a rough guide.", "Densities of states are of both spins, and are converged to about 5%, except beside narrow peaks and in dips. Those at the Fermi level are averaged over about 0.1 eV, so beside a steep edge they take in its tail.", "The rest of the states lies in shells that aren't named, such as most elements' outer s, or in no orbital, as between the atoms. Most metals' empty p shells aren't projected on, so their neighbours' counts and shares take in part of that weight.", "The empty d shell of Sr is projected on for the shares, and not for the counts.", "The d shells of Sr and Pa are wide enough to take in part of the neighbours' states, so their weight in the filled states and at the Fermi level can be too high.", "These states are calculated without spin–orbit coupling, which would split Se 4p.", "The remaining notes are on the crystal's structure and ground state.", "Few compounds of Pa have been made, so a missing competing phase is likelier than usual.", "A partly filled 5f shell has several states in r²SCAN, and a calculation can end in one that is up to 0.1 eV per atom above the lowest, with another gap and another ranking of the magnetic orders.", "r²SCAN puts the filled 5f levels of protactinium too high and the empty ones too low, which can close a gap, and then makes its magnetic order unreliable.", "r²SCAN+rVV10 can give a metal moments that are too large, or that the real one lacks, and can choose the wrong order."], "caution": "The crystal's structure or ground state is in some doubt; see the notes after the results.", "values": {"filled_shells": {"Pa 6d": {"electrons_per_atom": 2.6, "centre_eV": null, "lower_mark_eV": null, "upper_mark_eV": -2.0}, "Pa 5f": {"electrons_per_atom": 1.8, "centre_eV": -1.72, "lower_mark_eV": -3.9, "upper_mark_eV": -0.1}, "Se 4p": {"electrons_per_atom": 4.5, "centre_eV": -3.52, "lower_mark_eV": -5.3, "upper_mark_eV": -1.9}}, "states_at_the_fermi_level_per_eV_per_atom": 0.41, "mean_states_per_eV_per_atom_in_ranges_from_the_fermi_level": {"−1.5 to 0 eV": 0.2, "−0.3 to 0 eV": 0.36, "0 to 0.3 eV": 0.79, "0 to 1.5 eV": 2.0}, "shares_at_the_fermi_level_percent": {"Pa 5f": 82, "Pa 6d": 9, "Se 4p": 5, "Sr 4d": 1, "the rest": 2}, "states_at_the_fermi_level_per_eV_per_atom_of_its_element": {"Sr 4d": 0.042, "Pa 6d": 0.15, "Pa 5f": 1.36, "Se 4p": 0.034}}, "structure": {"cell": {"a": 7.783, "c": 13.569}, "sites": [["Sr", "4a", 0, 0, 0.25], ["Pa", "8h", 0.1547, 0.6547, 0], ["Se", "4c", 0, 0, 0], ["Se", "16l", 0.1507, 0.6507, 0.3622]], "relaxed_in": "r²SCAN+rVV10", "starting_structure": "a calculated one from the Open Quantum Materials Database"}, "ground_state": {"method": "r²SCAN+rVV10", "program": "our DFT code", "energy_above_hull_meV_per_atom": 20, "magnetic_order": "ferromagnetic", "kind_of_order_is_decided_in_this_method": false}, "notes_on_the_results": {"notes": ["Part of Pa 6d lies far down, among the s bands, which pull its lower mark down to −13.5 eV, and can pull its centre too, which comes out at −5.23 eV, so neither is given as a value.", "Within 1.5 eV of the Fermi level the density of states, per eV and atom and averaged over about 0.1 eV, is highest (3.31) at +1.15 eV. It stays above half of that from +0.48 to +1.33 eV. Unaveraged, it is under 0.002, as in a gap or a very light band, from about −0.73 to −0.43 eV.", "The remaining notes are on the crystal's structure and ground state.", "The crystal lies 20 meV per atom above another structure of this formula, one built by analogy with a form of SrTh₂Se₅, in space group P2_1/c.", "The ground state's moments on protactinium are the spins alone, without the orbital moments that spin–orbit coupling brings. The real moments on protactinium, and their order, may be quite different, or they may vanish.", "The magnetic order is undecided, since the lowest states are too close to rank with confidence.", "Spin–orbit coupling takes the ground state's density of states at the Fermi level from 0.41 to 0.74 per eV per atom. So large a change may come from a sharp peak, and is then unreliable."]}, "run_times": {"this_property": ["Our DFT code, r²SCAN+rVV10 single point with density of states, 2 runs (16 atoms, 6×6×6 k-mesh, 10×10×10 k-mesh for the density of states, spin-polarised): 3.7 to 3.9 min each on 16 vCPUs (Intel Xeon).", "Of these, the runs added for the analysis of the shells (methods run: r²SCAN+rVV10) used 60 vCPU-minutes.", "Of these, the runs added for the analysis of the Fermi level (methods run: r²SCAN+rVV10) used 62 vCPU-minutes.", "A calculation may also rest on runs that weren't added for it."]}}